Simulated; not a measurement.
{"title": "The residual resistivity of W (bcc) with Hf on sites of W, 3.0 for each 100 of all its sites", "composition, at.%": {"W": 97.0, "Hf": 3.0}, "the perfect crystal": "W (bcc), Im-3m (229)", "series": ["The residual resistivity of W (bcc) with Hf on sites of W", "The residual resistivity of W (bcc) with defects, about 3 for each 100 of all the crystal's sites", "The residual resistivity of metals with Hf on sites of the host, about 3 for each 100 of all the crystal's sites"], "method": "The Kubo–Greenwood formula, summed by our own script on the levels and velocities of plane-wave PAW DFT in VASP 6.6.1, in r²SCAN, PBEsol and LDA, all on structures that PBEsol relaxed at 400 eV on 2×2×2 k-points. Each method has one self-consistent run on each cell, on 8 other inequivalent k-points, at 400 eV, with a Gaussian smearing of 0.1 eV and the PBE PAW datasets Hf_pv and W. The runs have no spin, and no moments were tried. A periodic cell conducts perfectly by itself, so each one's conductivity, as a mean over directions, was summed with an added scattering rate η of 0.1 to 0.5 eV (a Lorentzian's half width), and fitted to 1/(ρ + aη) + cη. The result is the cells' mean ρ, and the extrapolation is our own. The atoms are at rest, so it leaves out phonons, as well as grain boundaries, surfaces, spin–orbit coupling and localisation beyond the cell.", "structures found by": "Three supercells of different shapes each had 200 W sites. In each, 6 random W atoms were replaced by Hf. Each cell was shaken and relaxed on the learned potential PET-MAD, and PBEsol then relaxed its atoms and its cell. The disorder is frozen in, and wasn't annealed. We didn't calculate whether the crystal would hold so much, or would hold it in this form, so a real film may instead have other defects, clusters or a second phase.", "our tests": "We compared about 680 of our results with about 3 defects for each 100 sites, in PBEsol, with the dilute limit by another method and program, which they needn't match exactly. In hosts with ample carriers, about 530 defects with no spin gave a median of 0.99 times that limit, with four fifths between 0.78 and 1.22 times, and all between 0.3 and 2.5. Another 70 weak scatterers, whose limit is under 5 µΩ·cm, gave 0.8 to 2.3 times, and 34 that were run with spin 0.2 to 1.9. In semimetals and other hosts with few carriers, 46 gave 0.1 to 3.3 times. That leaves out the cases that we call unresolved and ten whose guests lay in another place, and no larger amount was compared. The functionals share these errors, so their spread is no bound on them.", "lab check": "This method narrowly passed its lab check on crystals. r²SCAN (or PBEsol, for three with moments) was off by a factor of 1.32 on average, where our limit for passing is 1.35, against the measured residual resistivities of 21 crystals with 2 to 26% of vacancies or solutes. It gave 0.6 to 1.3 times the measured value, but 3.5 times for one nitride whose perfect crystal is unstable. It put in the right order all ten pairs that differ only in amount, and whose measured values differ by over 20%. None had interstitials or exchanged atoms, and none was of NiAl, TiN, Ru, Mo, Rh or Ir.", "doubts": ["Spin–orbit coupling, which these values lack, raised the resistivity of a lone defect of their sort by 37% in our other runs.", "Some of these results are doubtful; see the notes after them."], "results": {"r²SCAN": {"the residual resistivity, in µΩ·cm": 4.2, "the same from each cell alone, µΩ·cm": [4.3, 3.6, 4.6], "the same from η of 0.2 to 0.6 eV, µΩ·cm": 5.1, "the same for the perfect crystal, which should give zero, µΩ·cm": 0.1, "states at the Fermi level, per eV and atom": 0.39, "the perfect crystal's states there": 0.4}, "PBEsol": {"the residual resistivity, in µΩ·cm": 3.9, "the same from each cell alone, µΩ·cm": [3.9, 3.5, 4.3], "the same from η of 0.2 to 0.6 eV, µΩ·cm": 4.7, "the same for the perfect crystal, which should give zero, µΩ·cm": 0.1, "states at the Fermi level, per eV and atom": 0.42, "the perfect crystal's states there": 0.44}, "LDA": {"the residual resistivity, in µΩ·cm": 3.8, "the same from each cell alone, µΩ·cm": [3.8, 3.1, 4.5], "the same from η of 0.2 to 0.6 eV, µΩ·cm": 4.6, "the same for the perfect crystal, which should give zero, µΩ·cm": 0.1, "states at the Fermi level, per eV and atom": 0.42, "the perfect crystal's states there": 0.45}}, "the methods' range, as % of their mean": 10, "the resistivity over the number of defects for each 100 of all the sites, µΩ·cm": {"r²SCAN": 1.4, "PBEsol": 1.3, "LDA": 1.3}, "each element's rough share of the states at the Fermi level within the atoms' spheres, in r²SCAN, %": {"W": 97, "Hf": 3}, "the relaxed cells, in PBEsol": {"density, g/cm³": 19.5, "the perfect crystal's density, g/cm³": 19.7, "swelling over the perfect crystal with as many sites, % by volume (unsure by 0.5 points or more)": 0.6, "the largest principal strain of any cell against the perfect crystal, at equal volumes, % (unsure by up to 2 points)": 0.1, "rms move of the atoms from their sites, Å": 0.02, "shortest and typical distance from an atom of the first element to the nearest of the second, Å": {"Hf–Hf": [2.79, 5.37], "Hf–W": [2.73, 2.76], "W–W": [2.65, 2.71]}}, "the first cell": {"vectors, Å": [[-3.143, -6.297, -12.605], [3.144, -12.594, 6.302], [-14.179, -1.576, 4.737]], "atoms, Å": [["Hf", -7.87, -11.02, -4.73], ["Hf", -9.45, -15.74, 0.01], ["Hf", -4.72, -11.02, 1.58], ["Hf", -12.61, -6.31, 3.16], ["Hf", -9.47, -3.17, 3.18], ["Hf", -7.86, -1.56, 1.56], ["W", -9.48, -18.87, -3.13], ["W", -7.87, -17.31, -4.73], ["W", -6.3, -15.74, -6.3], ["W", -6.27, -18.86, -3.13], ["W", -4.71, -17.31, -4.72], ["W", -3.15, -15.74, -6.3], ["W", -1.58, -14.17, -7.88], ["W", -1.57, -17.32, -4.73], ["W", -14.18, -14.17, -4.71], ["W", -12.6, -12.6, -6.28], ["W", -14.18, -17.32, -1.57], ["W", -12.61, -15.74, -3.15], ["W", -11.03, -14.17, -4.73], ["W", -9.47, -12.62, -6.32], ["W", -7.86, -11.02, -7.88], ["W", -6.28, -9.45, -9.46], ["W", -4.71, -7.87, -11.03], ["W", -12.61, -18.9, 0.01], ["W", -11.05, -17.33, -1.59], ["W", -9.45, -15.74, -3.15], ["W", -7.87, -14.17, -4.73], ["W", -6.27, -12.62, -6.32], ["W", -4.71, -11.02, -7.88], ["W", -3.15, -9.45, -9.44], ["W", -7.85, -17.33, -1.59], ["W", -6.29, -15.74, -3.15], ["W", -4.72, -14.17, -4.73], ["W", -3.14, -12.6, -6.3], ["W", -1.57, -11.02, -7.87], ["W", -4.72, -17.32, -1.58], ["W", -3.15, -15.74, -3.15], ["W", -1.58, -14.17, -4.72], ["W", -0.01, -15.74, -3.15], ["W", -15.76, -9.44, -6.28], ["W", -14.2, -7.85, -7.84], ["W", -14.18, -11.02, -4.7], ["W", -12.61, -9.45, -6.28], ["W", -11.0, -7.86, -7.84], ["W", -14.18, -14.17, -1.56], ["W", -12.61, -12.6, -3.14], ["W", -11.03, -11.02, -4.71], ["W", -9.47, -9.43, -6.31], ["W", -7.86, -7.87, -7.87], ["W", -6.29, -6.3, -9.45], ["W", -12.61, -15.75, 0.01], ["W", -11.05, -14.15, -1.59], ["W", -9.47, -12.61, -3.13], ["W", -6.27, -9.42, -6.32], ["W", -4.72, -7.87, -7.88], ["W", -3.14, -6.3, -9.45], ["W", -11.05, -17.34, 1.6], ["W", -7.85, -14.15, -1.59], ["W", -6.28, -12.62, -3.13], ["W", -4.71, -11.02, -4.73], ["W", -3.14, -9.45, -6.3], ["W", -1.58, -7.87, -7.87], ["W", -7.86, -17.34, 1.6], ["W", -6.29, -15.75, 0.0], ["W", -4.72, -14.18, -1.58], ["W", -3.14, -12.59, -3.15], ["W", -1.57, -11.02, -4.73], ["W", -3.14, -15.75, 0.0], ["W", -1.58, -14.17, -1.57], ["W", -0.01, -12.59, -3.15], ["W", 0.0, -15.74, 0.0], ["W", -14.18, -7.88, -4.71], ["W", -12.6, -6.3, -6.28], ["W", -14.18, -11.02, -1.56], ["W", -12.61, -9.45, -3.14], ["W", -11.03, -7.87, -4.71], ["W", -9.44, -6.3, -6.29], ["W", -12.61, -12.59, 0.01], ["W", -11.03, -11.02, -1.56], ["W", -9.47, -9.42, -3.12], ["W", -7.87, -7.87, -4.72], ["W", -6.3, -6.29, -6.3], ["W", -4.72, -4.72, -7.88], ["W", -12.61, -15.75, 3.17], ["W", -11.06, -14.15, 1.6], ["W", -9.46, -12.59, 0.01], ["W", -7.88, -11.02, -1.57], ["W", -6.27, -9.43, -3.13], ["W", -4.71, -7.86, -4.73], ["W", -3.15, -6.3, -6.3], ["W", -9.46, -15.74, 3.16], ["W", -7.86, -14.15, 1.6], ["W", -6.32, -12.61, -0.01], ["W", -4.72, -11.02, -1.58], ["W", -3.14, -9.45, -3.16], ["W", -1.57, -7.87, -4.72], ["W", -6.3, -15.75, 3.15], ["W", -4.72, -14.17, 1.57], ["W", -3.13, -12.62, -0.02], ["W", -1.57, -11.02, -1.58], ["W", 0.0, -9.45, -3.15], ["W", -1.57, -14.17, 1.57], ["W", 0.01, -12.6, 0.0], ["W", 1.57, -14.17, 1.58], ["W", -15.75, -6.3, -3.14], ["W", -14.18, -7.87, -1.57], ["W", -12.6, -6.31, -3.14], ["W", -12.61, -9.45, 0.0], ["W", -11.02, -7.87, -1.57], ["W", -9.45, -6.29, -3.15], ["W", -7.86, -4.72, -4.73], ["W", -12.61, -12.6, 3.16], ["W", -11.03, -11.02, 1.59], ["W", -9.46, -9.45, 0.01], ["W", -7.87, -7.87, -1.57], ["W", -6.3, -6.29, -3.15], ["W", -4.72, -4.72, -4.72], ["W", -11.03, -14.17, 4.74], ["W", -9.46, -12.59, 3.17], ["W", -7.89, -11.02, 1.59], ["W", -6.33, -9.42, -0.01], ["W", -4.72, -7.87, -1.58], ["W", -3.15, -6.3, -3.15], ["W", -1.58, -4.72, -4.73], ["W", -9.47, -15.74, 6.3], ["W", -7.89, -14.17, 4.73], ["W", -6.33, -12.62, 3.17], ["W", -3.13, -9.42, -0.02], ["W", -1.58, -7.88, -1.57], ["W", -4.73, -14.17, 4.72], ["W", -3.13, -12.62, 3.17], ["W", -1.57, -11.02, 1.58], ["W", 0.0, -9.45, 0.0], ["W", -1.57, -14.17, 4.72], ["W", 0.0, -12.6, 3.15], ["W", -12.6, -12.6, 6.31], ["W", -14.18, -4.72, -1.57], ["W", -14.2, -7.9, 1.56], ["W", -12.6, -6.3, 0.01], ["W", -11.03, -4.72, -1.58], ["W", -12.61, -9.46, 3.16], ["W", -11.01, -7.9, 1.56], ["W", -9.45, -6.31, -0.01], ["W", -7.87, -4.73, -1.58], ["W", -6.3, -3.16, -3.16], ["W", -11.03, -11.03, 4.74], ["W", -9.46, -9.46, 3.16], ["W", -7.87, -7.87, 1.58], ["W", -6.3, -6.3, 0.0], ["W", -4.73, -4.72, -1.57], ["W", -3.16, -3.15, -3.15], ["W", -11.04, -14.16, 7.89], ["W", -9.47, -12.59, 6.31], ["W", -7.88, -11.02, 4.74], ["W", -6.33, -9.43, 3.18], ["W", -4.72, -7.87, 1.57], ["W", -3.16, -6.29, 0.0], ["W", -1.59, -4.73, -1.57], ["W", -7.91, -14.14, 7.86], ["W", -6.33, -12.57, 6.28], ["W", -4.73, -11.01, 4.73], ["W", -3.13, -9.43, 3.18], ["W", -1.57, -7.87, 1.58], ["W", -0.02, -6.32, 0.02], ["W", -3.13, -12.57, 6.29], ["W", -1.57, -11.02, 4.73], ["W", 0.01, -9.45, 3.15], ["W", 0.0, -12.59, 6.3], ["W", 1.57, -11.02, 4.73], ["W", -14.21, -4.7, 1.56], ["W", -11.04, -4.73, 1.54], ["W", -9.48, -3.18, -0.02], ["W", -12.61, -9.45, 6.32], ["W", -11.01, -7.9, 4.76], ["W", -9.45, -6.31, 3.16], ["W", -7.85, -4.75, 1.56], ["W", -6.27, -3.17, -0.03], ["W", -11.03, -11.02, 7.89], ["W", -9.46, -9.45, 6.31], ["W", -7.87, -7.88, 4.73], ["W", -6.29, -6.3, 3.15], ["W", -4.71, -4.73, 1.57], ["W", -3.15, -3.15, 0.0], ["W", -1.58, -1.57, -1.57], ["W", -9.47, -12.59, 9.47], ["W", -7.89, -11.01, 7.88], ["W", -6.31, -9.44, 6.31], ["W", -4.73, -7.87, 4.73], ["W", -3.15, -6.29, 3.15], ["W", -1.58, -4.72, 1.58], ["W", -0.03, -3.13, 0.02], ["W", -1.58, -7.87, 4.73], ["W", 0.0, -6.3, 3.16], ["W", -12.62, -3.14, 3.16], ["W", -12.61, -6.3, 6.32], ["W", -11.04, -4.73, 4.79], ["W", -7.86, -4.75, 4.76], ["W", -6.27, -3.17, 3.17], ["W", -4.71, -1.57, 1.57], ["W", -0.01, -18.89, -6.3]]}, "notes_on_the_results": {"doubts": ["In r²SCAN, PBEsol and LDA a higher range of η moves the value by over 20%."]}, "run_times": ["relaxations with the learned potential PET-MAD, and not DFT, 4 runs (200 atoms): 19 to 24 s each on 4 vCPUs (AMD EPYC).", "PBEsol relaxation, in VASP, 4 runs (200 atoms): 775 to 1,611 s each on 32 vCPUs (AMD EPYC, Intel Xeon).", "r²SCAN single point with optical matrix elements, in VASP, 6 runs (200 atoms): 2,029 to 4,042 s each on 32 vCPUs (AMD EPYC, Intel Xeon).", "PBEsol single point with optical matrix elements, in VASP, 6 runs (200 atoms): 1,462 to 2,960 s each on 32 vCPUs (AMD EPYC, Intel Xeon).", "LDA single point with optical matrix elements, in VASP, 6 runs (200 atoms): 1,051 to 3,964 s each on 32 vCPUs (AMD EPYC, Intel Xeon)."]}